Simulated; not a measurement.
{"formula": "Cs2YGaI6", "space_group": "Fm-3m", "property": "band gap", "method": {"name": "HSE06, without phonons or spin–orbit coupling, but for the values that name the coupling", "program": "dft", "known_error": "In our tests on 31 oxides and halides of Zn, Cd, Ga, In, Ge, Sn or Sb, HSE06's gap was nearly always narrower than the measured one, by 0.55 eV on average."}, "notes": ["The change that spin–orbit coupling makes to the gap is from HSE06 made self-consistent with it."], "values": {"band_gap_eV": 3.22, "gap_type": "direct", "valence_top_at": "L", "conduction_bottom_at": "L", "least_direct_gap_eV": 3.22, "band_gap_with_spin_orbit_eV": 3.13, "least_direct_gap_with_spin_orbit_eV": 3.13}, "structure": {"cell": {"a": 12.218}, "sites": [["Cs", "8c", 0.25, 0.25, 0.25], ["Y", "4a", 0, 0, 0], ["Ga", "4b", 0.5, 0.5, 0.5], ["I", "24e", 0.2454, 0, 0]], "relaxed_in": "r²SCAN+rVV10", "starting_structure": "a calculated one from the Alexandria database"}, "ground_state": {"method": "r²SCAN+rVV10", "program": "dft", "energy_above_hull_meV_per_atom": 57, "band_gap_eV": 2.77, "band_gap_with_spin_orbit_eV": 2.7, "magnetic_order": "none"}, "run_times": {"this_property": ["HSE06 single point with band energies (10 atoms, 3×3×3 k-mesh, bands at 3 k-points): 44 s on 16 vCPUs (Intel Xeon).", "HSE06 single point (10 atoms, 2×2×2 k-mesh): 6 s on 16 vCPUs (Intel Xeon).", "HSE06+SOC single point (10 atoms, 2×2×2 k-mesh): 40 s on 16 vCPUs (Intel Xeon).", "Together these used 24 vCPU-minutes."]}}